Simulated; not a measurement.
{"formula": "Ba2SiO4", "space_group": "Pnma", "property": "relaxed structure and ground state", "method": {"name": "rev-vdW-DF2", "program": "VASP 6.6.1", "in_general": "The crystal is relaxed with density functional theory in VASP, a plane-wave PAW code, using rev-vdW-DF2, a nonlocal van der Waals functional, with spin. DFT starts from a learned potential's guess (PET-MAD or PET-OMat) where that lies near the starting structure, and from the starting structure too where the guess goes far. A few collinear magnetic orders are tried wherever a moment survives, and the relaxation keeps the starting symmetry unless such an order lowers it. All this is at 0 K, for perfectly ordered crystals, without zero-point energy, spin–orbit coupling or a Hubbard U. VASP gives the energies, forces and stresses, and our own optimiser moves the atoms and the cell, with the stress corrected for the finite cutoff."}, "structure": {"cell": {"a": 7.51, "b": 5.792, "c": 10.24}, "sites": [["Ba", "4c", 0.0091, 0.25, 0.1941], ["Ba", "4c", 0.3402, 0.25, 0.9156], ["Si", "4c", 0.2721, 0.25, 0.5792], ["O", "4c", 0.1935, 0.25, 0.4275], ["O", "4c", 0.4906, 0.25, 0.5845], ["O", "8d", 0.1916, 0.0168, 0.6498]], "relaxed_in": "rev-vdW-DF2", "starting_structure": "a calculated one from the Materials Project", "before_relaxation": {"space_group": "Pnma", "cell": {"a": 7.559, "b": 5.828, "c": 10.284}, "sites": [["Ba", "4c", 0.0081, 0.25, 0.1937], ["Ba", "4c", 0.3398, 0.25, 0.9149], ["Si", "4c", 0.2717, 0.25, 0.5801], ["O", "4c", 0.1927, 0.25, 0.4303], ["O", "4c", 0.4873, 0.25, 0.5839], ["O", "8d", 0.1935, 0.0198, 0.6509]]}}, "values": {"volume_Å3_per_atom": 15.91, "density_g_per_cm3": 5.47, "formation_energy_eV_per_atom": -3.173, "band_gap_eV": 4.91, "least_direct_gap_eV": 4.91, "magnetic_order": "none"}, "notes_on_the_results": {"notes": ["Relaxed Ba₂SiO₄: space group Pnma, 28 atoms in the primitive cell, 15.91 Å³ per atom, 5.47 g/cm³", "Neighbours: Ba1 has 9 O at 2.68 to 3.11 Å. Ba2 has 10 O at 2.63 to 3.24 Å and 1 Si at 3.24 Å [1 more O at 3.57 Å]. Si has 4 O (1 at 1.64, 2 at 1.65 and 1 at 1.66 Å) [SiO₄ tetrahedron, angles 106 to 113°]. O1 has 1 Si at 1.66 Å and 5 Ba at 2.68 to 3.10 Å. O2 has 1 Si at 1.64 Å and 4 Ba (1 at 2.63, 1 at 2.86 and 2 at 3.11 Å). O3 has 1 Si at 1.65 Å and 5 Ba at 2.69 to 3.24 Å. The shortest Ba–Ba distance is 3.78 Å.", "Formation energy: −3.173 eV per atom, from bcc Ba (space group Im-3m), Si (space group Fd-3m) and O₂ molecules.", "Magnetism: no moments survive from a start with parallel spins.", "Band gap (rev-vdW-DF2): 4.91 eV, direct, at Γ."]}, "run_times": {"this_calculation": ["VASP, rev-vdW-DF2 single point, 2 runs (28 atoms): 2.2 min (12 k-points, spin-polarised, light settings) and 2.7 min (48 k-points) on 32 vCPUs (AMD EPYC).", "The learned potential PET-OMat, finite-difference Hessian to precondition DFT's relaxation (28 atoms): 17 s on 4 vCPUs (Intel Xeon).", "VASP, rev-vdW-DF2 relaxation (28 atoms, 12 k-points, 3 steps): 3.5 min on 32 vCPUs (AMD EPYC).", "VASP, rev-vdW-DF2 single point with band energies (28 atoms, 24 k-points, bands at 71 k-points): 6.3 min on 32 vCPUs (AMD EPYC).", "Together these used 7.9 vCPU-hours."]}}